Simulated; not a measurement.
{"formula": "MnTiSnO6", "space_group": "P4_2nm", "property": "relaxed structure and formation energy", "method": {"name": "r²SCAN+U (U = 1.7 eV on Mn and 1.4 eV on Ti)", "program": "dft", "known_error": "On oxides and halides with a U in our tests, it missed measured formation enthalpies by 0.03 eV per atom and volumes by 1% on average. Its competing phases and elements may have used any of our builds. Put on one zero, their energies agreed within 0.13 meV per atom in nine of ten, but about one magnetic run in fifty ended in another state."}, "notes": ["A learned potential took the relaxation's first steps, and DFT finished it. No distortion of lower symmetry was looked for, except any that an order of spins or orbitals brings, so the crystal may be unstable against one.", "The values with spin–orbit coupling rest on a further run, with no atom moved and the spins started along c. All the others leave it out.", "The hull is built from a list of measured and predicted phases of these elements, in the same method. Most of those were relaxed by a learned potential and then loosely by DFT, which in a few left the potential's cell as it was.", "The energies of the metals with a U, and of O₂, F₂ and Cl₂, each have a shift that is fitted to measured formation enthalpies.", "A label such as O1 counts that element's sites, in the structure's order.", "The formation energy is relative to Mn's fitted energy, Ti's fitted energy, grey Sn and O₂'s fitted energy.", "Our list of phases has no other structure of this formula, so none was compared.", "Its gap is called direct or indirect in the zone of the magnetic cell, which is twice as large as the crystal's primitive cell and folds its bands.", "In our tests on oxides, the gap in r²SCAN with a U missed measured ones by 0.5 eV on average, and was about as often too wide as too narrow.", "r²SCAN+U can choose the wrong magnetic order, or give one to a crystal that really has none."], "values": {"formation_energy_eV_per_atom": -2.329, "energy_above_hull_meV_per_atom": 44, "band_gap_eV": 1.43, "gap_is_direct": true, "least_direct_gap_eV": 1.43, "density_g_per_cm3": 5.53, "volume_Å3_per_atom": 10.6, "magnetic_order": "antiferromagnetic", "kind_of_order_is_decided_in_this_method": true, "net_moment_μB_per_formula_unit": 0.0, "formation_energy_with_spin_orbit_eV_per_atom": -2.326, "band_gap_with_spin_orbit_eV": 1.43, "dimensions_of_bonding": 3, "is_polar": true, "nearest_neighbours_Å": {"Mn–O": 1.9, "Ti–O": 1.95, "Sn–O": 2.05}, "neighbours": {"Mn": "6 O (2 at 1.90 and 4 at 1.91 Å) [MnO₆ octahedron, angles 78 to 99°]", "Ti": "6 O (2 at 1.95, 2 at 1.97 and 2 at 1.98 Å) [TiO₆ octahedron, angles 76 to 99°]", "Sn": "6 O (4 at 2.05 and 2 at 2.06 Å) [SnO₆ octahedron, angles 77 to 101°]", "O1": "1 Mn at 1.90 Å, 1 Ti at 1.95 Å and 1 Sn at 2.05 Å", "O2": "1 Mn at 1.91 Å, 1 Ti at 1.98 Å and 1 Sn at 2.05 Å", "O3": "1 Mn at 1.91 Å, 1 Ti at 1.97 Å and 1 Sn at 2.06 Å"}, "shortest_distances_of_other_pairs_Å": {"Mn–Ti": 3.02, "Ti–Sn": 3.02, "Mn–Sn": 3.02}, "lowest_mixture_of_other_formulas": [{"formula": "MnSnO4", "space_group": "Pbcn", "share_of_atoms": 0.667, "formation_energy_eV_per_atom": -1.909, "structure_is_from": "our own calculations"}, {"formula": "TiO2", "space_group": "I4_1/amd", "share_of_atoms": 0.333, "formation_energy_eV_per_atom": -3.301, "structure_is_from": "the Materials Project"}], "energy_above_that_mixture_meV_per_atom": 44}, "structure": {"cell": {"a": 4.589, "c": 9.057}, "sites": [["Mn", "2a", 0, 0, 0], ["Ti", "2a", 0, 0, 0.333], ["Sn", "2a", 0, 0, 0.6662], ["O", "4c", 0.1846, 0.1846, 0.1633], ["O", "4c", 0.1959, 0.1959, 0.8431], ["O", "4c", 0.2052, 0.2052, 0.4931]], "relaxed_in": "r²SCAN+U (U = 1.7 eV on Mn and 1.4 eV on Ti)", "before_relaxation": {"source": "a calculated one from the Alexandria database", "space_group": "P4_2nm", "cell": {"a": 4.655, "c": 9.164}, "sites": [["Mn", "2a", 0, 0, 0], ["Ti", "2a", 0, 0, 0.3333], ["Sn", "2a", 0, 0, 0.6662], ["O", "4c", 0.184, 0.184, 0.1649], ["O", "4c", 0.1966, 0.1966, 0.8424], ["O", "4c", 0.2037, 0.2037, 0.492]]}}, "notes_on_the_results": {"notes": ["Through its 6 O, Mn shares edges with 1 Ti and 1 Sn, and corners with 4 Ti and 4 Sn. Through its 6 O, Ti shares edges with 1 Mn and 1 Sn, and corners with 4 Mn and 4 Sn. Through its 6 O, Sn shares edges with 1 Mn and 1 Ti, and corners with 4 Mn and 4 Ti.", "The TiO₂ in the mixture lies 8 meV per atom below its usual form, which is in space group P4_2/mnm (COD 9001681).", "Occupations of the d shells' natural orbitals, out of 1 for each spin, with U = 1.7 eV on Mn and 1.4 eV on Ti: Mn, majority 0.99 × 3, 0.48, 0.47 and minority 0.32, 0.31, 0.14, 0.13, 0.08; Ti, 0.30, 0.29, 0.18 × 2, 0.11 in both spins."]}, "run_times": {"relaxation_and_ground_state": ["The learned potential PET-OMat, first guess at the structure, which DFT may not use (18 atoms): 9 s on 4 vCPUs (Intel Xeon).", "r²SCAN+U single point, 9 runs: from 10 s (18 atoms, 75 k-points, light settings) to 38 s (18 atoms, 200 k-points, spin-polarised) on 4 vCPUs (AMD EPYC), summing to 3.9 min.", "r²SCAN+U single point, 5 runs (36 atoms, spin-polarised): from 19 s (32 k-points, light settings) to 44 s (100 k-points) on 16 vCPUs (AMD EPYC), summing to 2.3 min.", "r²SCAN+U relaxation (18 atoms, 75 k-points, spin-polarised, 6 steps): 17 s on 16 vCPUs (AMD EPYC).", "r²SCAN+U single point with band energies, 3 runs (36 atoms, spin-polarised): from 16 s (3×3×3 k-mesh, bands at 7 k-points) to 59 s (100 k-points, bands at 39 k-points) on 16 vCPUs (AMD EPYC), summing to 1.8 min.", "r²SCAN+U+SOC single point with band energies (36 atoms, 3×3×3 k-mesh, bands at 7 k-points): 5.8 min on 16 vCPUs (Intel Xeon).", "Together these used 3.0 vCPU-hours."]}}